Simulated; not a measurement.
{"formula": "Ba2Se3S", "space_group": "P1", "property": "infrared spectrum", "method": {"name": "r²SCAN+rVV10, from the harmonic vibrations at Γ and the Born charges, with the response to a field in r²SCAN", "program": "dft", "known_error": "In our tests of r²SCAN on 200 measured infrared and Raman lines of 41 crystals, half of the frequencies were within 1.6% and nine in ten within 7%, soft ones worst, but no intensity was compared with a measurement."}, "notes": ["By symmetry, the optical modes are 15A, seen in both Raman and infrared spectra.", "Only a few kinds of bond are examined in naming a mode's motion, so it may also stretch others.", "The lines are at their harmonic, transverse frequencies. Stability away from Γ wasn't calculated. Intensities are areas, averaged over directions and for a mole of the formula as it's written. A relative one has the largest as 100. Only the main shares of the kinetic energy are given.", "The remaining notes are on the crystal's structure and ground state.", "The gap in r²SCAN+rVV10 is typically 20 to 30% too narrow, by our tests."], "caution": "Some of these results are doubtful; see the notes after them.", "values": {"infrared_active_lines": 15, "strongest_line_cm-1": 122, "its_intensity_km_per_mol": 151, "total_intensity_km_per_mol": 673, "highest_polar_longitudinal_frequency_cm-1": 358, "lines": [{"frequency_cm-1": 55, "symmetry": "A", "relative_intensity": 15, "raman_active": true, "kinetic_energy": "Se 67%, Ba 27%"}, {"frequency_cm-1": 64, "symmetry": "A", "relative_intensity": 9, "raman_active": true, "kinetic_energy": "Ba 65%, Se 32%"}, {"frequency_cm-1": 72, "symmetry": "A", "relative_intensity": 9, "raman_active": true, "kinetic_energy": "Ba 47%, Se 47%"}, {"frequency_cm-1": 86, "symmetry": "A", "relative_intensity": 5, "raman_active": true, "kinetic_energy": "Ba 58%, Se 33%"}, {"frequency_cm-1": 108, "symmetry": "A", "relative_intensity": 2, "raman_active": true, "kinetic_energy": "Se 88%", "motion": "turns Se₂ groups"}, {"frequency_cm-1": 110, "symmetry": "A", "relative_intensity": 15, "raman_active": true, "kinetic_energy": "Se 89%"}, {"frequency_cm-1": 114, "symmetry": "A", "relative_intensity": 81, "raman_active": true, "kinetic_energy": "Se 61%, Ba 38%"}, {"frequency_cm-1": 122, "symmetry": "A", "relative_intensity": 100, "raman_active": true, "kinetic_energy": "Se 57%, Ba 43%"}, {"frequency_cm-1": 127, "symmetry": "A", "relative_intensity": 7, "raman_active": true, "kinetic_energy": "Se 83%, Ba 15%", "motion": "turns Se₂ groups"}, {"frequency_cm-1": 129, "symmetry": "A", "relative_intensity": 15, "raman_active": true, "kinetic_energy": "Ba 82%, Se 16%"}, {"frequency_cm-1": 133, "symmetry": "A", "relative_intensity": 67, "raman_active": true, "kinetic_energy": "Se 61%, Ba 37%"}, {"frequency_cm-1": 148, "symmetry": "A", "relative_intensity": 58, "raman_active": true, "kinetic_energy": "S 87%", "motion": "turns SeS groups"}, {"frequency_cm-1": 155, "symmetry": "A", "relative_intensity": 41, "raman_active": true, "kinetic_energy": "S 91%", "motion": "turns SeS groups"}, {"frequency_cm-1": 234, "symmetry": "A", "relative_intensity": 0, "raman_active": true, "kinetic_energy": "Se 99%", "motion": "stretches Se–Se"}, {"frequency_cm-1": 356, "symmetry": "A", "relative_intensity": 23, "raman_active": true, "kinetic_energy": "S 72%, Se 28%", "motion": "stretches Se–S"}]}, "structure": {"cell": {"a": 4.877, "b": 5.402, "c": 8.501, "alpha": 85.95, "beta": 73.9, "gamma": 63.67}, "sites": [["Ba", "1a", 0, 0, 0], ["Ba", "1a", 0.2397, 0.4988, 0.4918], ["Se", "1a", 0.6194, 0.0321, 0.7171], ["Se", "1a", 0.6194, 0.4638, 0.7746], ["Se", "1a", 0.839, 0.5493, 0.2227], ["S", "1a", 0.3908, 0.9561, 0.2679]], "relaxed_in": "r²SCAN+rVV10", "starting_structure": "a calculated one from the Open Quantum Materials Database"}, "ground_state": {"method": "r²SCAN+rVV10", "program": "dft", "energy_above_hull_meV_per_atom": 24, "magnetic_order": "none"}, "notes_on_the_results": {"notes": ["The second strongest line, at 114 cm⁻¹, is 81% as strong as the strongest, so a small error could make them change places.", "The Born charges, as means over directions and each element's atoms, are 2.61 for Ba, −1.24 for Se and −1.49 for S. A line's dipole needn't follow from the mean Born charges, since their principal values run from −1.51 to −0.66 for Se."]}, "run_times": {"this_property": ["r²SCAN+rVV10 finite-difference Γ-point phonons with their ground state (6 atoms, 140 k-points): 1.7 min on 16 vCPUs (AMD EPYC).", "r²SCAN DFPT permittivity and Born charges with their ground state (6 atoms, 140 k-points, 432-point k-mesh for the density and further k-points of its own for the field's response): 2.1 min on 16 vCPUs (AMD EPYC).", "Together these used 61 vCPU-minutes."]}}